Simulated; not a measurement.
{"material": "amorphous Fe₅₀Co₃₈B₁₂", "nominal_atomic_percent": {"B": 12.0, "Co": 38.0, "Fe": 50.0}, "how_its_cells_were_made": "The learned potential PET-OMat-S 1.0 cooled 4 melts of about 100 atoms (starting temperature 2600 to 2800 K) at 72 to 77 K/ps, with its pressure corrected to DFT's, to 45% of their starting temperature, and then to 300 K in a few ps. VASP, in r²SCAN at one k-point, with collinear spin from a ferromagnetic start, then relaxed each glass's atoms and volume at 0 K. So fast a quench leaves more disorder than a real glass has, and the composition may really crystallise or unmix.", "cell": "Number 3 of 4. One cell's values scatter about the glass's.", "atoms_in_the_cell": {"B": 12, "Co": 38, "Fe": 50}, "structure": {"method": "A learned potential's quench, relaxed in r²SCAN by VASP.", "cubic_cell_side_angstrom": 10.272, "positions_angstrom": {"B": [[3.44, 0.41, 2.75], [7.4, 1.14, 9.6], [3.73, 7.46, 7.62], [1.33, 5.86, 0.64], [8.02, 5.16, 9.19], [8.66, 7.76, 2.16], [0.66, 2.19, 1.59], [3.97, 8.2, 0.71], [8.65, 8.54, 5.0], [6.65, 8.04, 7.31], [3.43, 10.14, 5.92], [4.31, 5.4, 1.96]], "Co": [[5.19, 1.07, 2.09], [2.92, 7.1, 2.25], [5.62, 2.77, 4.23], [5.13, 3.21, 8.31], [4.65, 8.86, 2.74], [0.82, 4.79, 7.22], [2.65, 9.62, 1.26], [7.23, 7.03, 3.38], [5.92, 2.19, 0.16], [4.68, 3.37, 2.09], [2.55, 4.48, 1.53], [0.65, 5.17, 4.98], [8.13, 7.03, 8.29], [3.4, 8.78, 9.14], [9.67, 6.35, 1.39], [4.13, 5.41, 8.27], [9.14, 0.65, 4.97], [8.64, 1.9, 7.0], [7.3, 9.23, 9.15], [5.38, 6.98, 1.41], [2.26, 3.49, 5.67], [1.77, 4.57, 9.38], [6.34, 5.0, 2.56], [7.06, 0.7, 3.47], [3.72, 1.07, 9.7], [8.16, 4.49, 0.84], [2.74, 0.75, 7.67], [4.57, 4.36, 6.01], [9.56, 7.03, 3.95], [0.36, 9.08, 4.91], [7.05, 2.8, 2.19], [5.31, 6.8, 6.5], [7.47, 3.17, 8.87], [7.8, 6.91, 5.92], [1.87, 6.82, 8.4], [2.92, 3.22, 7.84], [0.21, 4.08, 1.04], [2.67, 1.88, 1.59]], "Fe": [[4.39, 1.81, 6.31], [1.04, 5.74, 2.78], [6.61, 3.13, 6.57], [5.48, 7.44, 9.12], [3.77, 3.42, 10.17], [4.98, 9.43, 7.24], [6.75, 0.83, 5.79], [2.11, 8.72, 6.84], [10.0, 6.08, 9.34], [2.58, 9.41, 4.02], [10.01, 8.46, 8.48], [0.69, 8.39, 2.49], [2.79, 6.0, 6.31], [10.2, 2.83, 5.23], [8.16, 9.38, 6.9], [4.86, 6.56, 3.9], [8.97, 4.68, 3.32], [9.7, 3.71, 8.9], [9.01, 2.32, 0.45], [6.86, 8.81, 1.82], [1.2, 3.33, 3.28], [5.86, 4.85, 0.03], [7.53, 6.81, 0.36], [1.36, 7.87, 0.19], [8.91, 9.56, 3.09], [6.67, 5.09, 4.96], [3.98, 8.19, 5.35], [1.76, 1.04, 5.46], [1.83, 7.19, 4.52], [9.13, 8.69, 0.4], [9.31, 0.72, 9.0], [1.01, 0.72, 3.22], [7.77, 0.51, 1.16], [8.72, 4.7, 6.62], [7.89, 2.87, 4.64], [4.82, 0.25, 4.46], [6.12, 1.07, 8.11], [0.74, 2.3, 7.52], [3.45, 6.24, 0.02], [3.25, 4.8, 3.89], [6.51, 5.27, 7.73], [0.16, 0.27, 1.06], [10.25, 7.08, 6.46], [1.38, 2.2, 9.86], [1.37, 10.04, 9.25], [5.37, 9.84, 0.1], [9.25, 2.01, 2.83], [0.18, 10.26, 6.95], [6.45, 8.68, 4.93], [3.32, 2.16, 3.9]]}}, "density": {"method": "The volume that VASP's r²SCAN gave after the learned potential's quench.", "known_error": "Against 31 measured amorphous metals it was 3% high on average, and its root-mean-square error in a change was 9%.", "g_per_cm3": 7.91}}